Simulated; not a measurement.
{"formula": "Bi3AsS6", "space_group": "Cmc2_1", "property": "electronic permittivity and Born charges", "method": {"name": "HSE06 perturbation theory, with the ions held, on the structure from r²SCAN+rVV10", "program": "dft", "known_error": "In our tests of HSE06 on 19 crystals without moments, the electronic permittivity was typically 2% from the measured one, and at worst 35% too low."}, "notes": ["The indices and the reflectance, at normal incidence, hold well below the gap and above the vibrations, and the polarisability is by Clausius and Mossotti's relation. A single permittivity is a mean over directions, and the single index and the reflectance follow from the mean electronic permittivity. The principal indices are listed lowest first, and the birefringence is their spread.", "Tensors have x along a and y in the plane of a and b, and a Born tensor is that of the atom at its site's listed position, with a row for each direction of the field. An element's sites are numbered in the structure's order.", "The structure's stability wasn't tested in HSE06.", "The values leave out spin–orbit coupling.", "The remaining notes are on the crystal's structure and ground state.", "Without spin–orbit coupling, the gap in r²SCAN+rVV10 of a compound of Pb, Bi or Po can be far wider than the real one, as it is in PbTe and Bi₂Te₃.", "With spin–orbit coupling a gap in r²SCAN+rVV10 is usually too narrow, so it needn't be nearer the real one than the gap without."], "caution": "Some of these results are doubtful; see the notes after them.", "values": {"electronic_permittivity": 10.7, "refractive_index": 3.28, "principal_refractive_indices": [3.213, 3.225, 3.385], "birefringence": 0.171, "reflectance_below_the_gap": 0.283, "electronic_polarisability_Å3_per_formula_unit": 46.6, "electronic_permittivity_tensor": [[10.4, 0, 0], [0, 10.3, 0], [0, 0, 11.5]], "born_charges_e": [{"site": "Bi1", "mean": 4.88, "tensor": [[4.93, 0, 0], [0, 5.4, -0.15], [0, -0.37, 4.31]]}, {"site": "Bi2", "mean": 5.58, "tensor": [[5.99, 0.88, 0.74], [1.2, 5.23, 0.06], [1.14, -0.56, 5.51]]}, {"site": "As", "mean": 3.23, "tensor": [[2.65, 0, 0], [0, 2.36, 0.26], [0, 1.24, 4.69]]}, {"site": "S1", "mean": -3.41, "tensor": [[-2.82, 0, 0], [0, -3.86, -0.78], [0, -0.29, -3.55]]}, {"site": "S2", "mean": -3.68, "tensor": [[-3.89, 0, 0], [0, -2.85, -0.19], [0, -0.7, -4.31]]}, {"site": "S3", "mean": -2.7, "tensor": [[-2.65, 0.91, 0.04], [0.64, -2.93, -0.54], [0.33, -0.44, -2.51]]}, {"site": "S4", "mean": -3.39, "tensor": [[-3.77, 0.41, -1.25], [0.24, -2.82, -0.48], [-0.45, -0.48, -3.58]]}]}, "structure": {"cell": {"a": 10.864, "b": 13.618, "c": 6.904}, "sites": [["Bi", "4a", 0, 0.1069, 0], ["Bi", "8b", 0.192, 0.3888, 0.025], ["As", "4a", 0, 0.3324, 0.5966], ["S", "4a", 0, 0.2688, 0.2079], ["S", "4a", 0, 0.4721, 0.8176], ["S", "8b", 0.1556, 0.2451, 0.7356], ["S", "8b", 0.169, 0.0266, 0.2393]], "relaxed_in": "r²SCAN+rVV10", "starting_structure": "a calculated one from the Alexandria database"}, "ground_state": {"method": "r²SCAN+rVV10", "program": "dft", "energy_above_hull_meV_per_atom": 89, "magnetic_order": "none"}, "notes_on_the_results": {"notes": ["Those differ slightly, which adds to the error of any difference between the runs, and can by itself fail a check.", "The field's first k-mesh was too coarse, so HSE06's response is from a finer one."]}, "run_times": {"this_property": ["HSE06 single point (20 atoms, 8 k-points): 15 s on 16 vCPUs (AMD EPYC).", "HSE06 DFPT permittivity and Born charges with their ground state (20 atoms, 8 k-points): 15 min on 32 vCPUs (Intel Xeon).", "r²SCAN DFPT permittivity and Born charges with their ground state (20 atoms, 8 k-points): 2.1 min on 16 vCPUs (Intel Xeon).", "r²SCAN DFPT permittivity and Born charges with their ground state (20 atoms, 36 k-points, further k-points of its own for the field's response): 1.9 min on 16 vCPUs (Intel Xeon).", "HSE06 DFPT permittivity and Born charges with their ground state (20 atoms, 36 k-points, further k-points of its own for the field's response): 5.3 min on 32 vCPUs (Intel Xeon).", "Together these used 12 vCPU-hours."]}}